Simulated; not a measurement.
{"formula": "ZrOSe", "space_group": "P4/nmm", "property": "refractive index and optical absorption", "method": {"name": "r²SCAN by independent particles, moved to HSE06's gap, without excitons, local fields, phonons or spin–orbit coupling", "program": "dft", "known_error": "In our tests on 54 crystals with direct gaps over 1.2 eV, it missed the refractive index measured below the gap by 3% on average, while Abbe numbers were about a quarter too high, and absorption near the edge was often only half the measured."}, "notes": ["The onsets share the error of HSE06's gap. In our tests on 150 semiconductors to which it gave 1 to 4 eV, HSE06 missed the measured gap by 0.3 eV on average, and was up to about 1 eV too narrow in ionic ones."], "caution": "Some of these results are doubtful; see the notes after them.", "structure": {"origin_choice": 2, "cell": {"a": 3.673, "c": 6.682}, "sites": [["Zr", "2c", 0.25, 0.25, 0.1837], ["O", "2a", 0.75, 0.25, 0], ["Se", "2c", 0.25, 0.25, 0.6311]], "relaxed_in": "r²SCAN", "starting_structure": "a calculated one from the Alexandria database"}, "values": {"refractive_index_at_long_wavelengths": 3.25, "electronic_permittivity": 10.5, "refractive_index_at_589_nm": 3.79, "refractive_index_at_589_nm_by_polarisation": {"across c": 3.82, "along c": 3.71}, "birefringence_at_long_wavelengths": 0.039, "birefringence_at_589_nm": 0.11, "abbe_number": null, "onset_of_direct_absorption_at_1_per_μm_eV": 1.87, "onset_above_band_gap_eV": 0.5, "onset_of_direct_absorption_at_10_per_μm_eV": 2.45, "direct_absorption_at_589_nm_per_μm": 4.2, "efficiency_of_an_ideal_solar_cell_0.5_μm_thick_by_direct_absorption_percent": 20.3}, "ground_state": {"method": "r²SCAN", "program": "dft", "energy_above_hull_meV_per_atom": 58, "magnetic_order": "none"}, "notes_on_the_results": {"notes": ["Every transition is moved up by 0.35 eV, which makes the least direct gap 1.36 eV, as in HSE06. That is also its band gap.", "The transition across r²SCAN's least direct gap, at Γ, is forbidden or nearly so: its Kane energy 2|p|²/m is under 0.01 eV. The first transition at that point whose mean Kane energy is 1 eV or more lies 0.51 eV higher.", "Direct absorption that is under 1 per μm, but can still matter in a thick piece, begins at the least direct gap of 1.36 eV.", "Some polarisation reaches 1 per μm at 1.86 eV, and at 2.25 eV all of them do, a spread of 0.39 eV. By axis, it is first reached at 1.86 eV across c and 2.25 eV along c.", "Up to 8 eV, the mean ε₂, smoothed by 0.1 eV, has peaks of 15 at 4.1 eV and 14 at 5.1 eV.", "Light of 589 nm lies above the direct gap, so the index there is the real part of a complex one, which we haven't tested and which can change fast with the wavelength. The mean index rises by 0.3545 from 656 to 486 nm, for an Abbe number of 7.9, which doesn't count, since the crystal absorbs at or near those wavelengths.", "Sunlight (AM1.5G) offers 34.2 mA/cm² above the band gap of 1.36 eV, of which a film 500 nm thick on a mirror, with no reflection at its front, absorbs 20.9. With only the radiative loss of a perfect absorber with that gap, a film's efficiency would be 20.3%.", "Spin–orbit coupling, which is left out, narrows the least direct gap by 0.16 eV, and may move the onsets by as much. The absorption at 589 nm could then be much stronger.", "The remaining notes are on the crystal's structure and ground state.", "Another structure of this formula, one from the Materials Project in space group P2_13, lies 25 meV per atom below the crystal.", "At its size, the gap in r²SCAN is typically 20 to 40% too narrow, by our tests, and can be under half the real one."]}, "run_times": {"this_property": ["HSE06 single point with band energies (6 atoms, 216 k-points, bands at 1 k-point): 13 s on 16 vCPUs (AMD EPYC).", "r²SCAN single point with independent-particle optics (6 atoms, 192 k-points, 48-point k-mesh for the optics, 64 bands, k·p interpolation between the k-points): 28 s on 4 vCPUs (AMD EPYC).", "r²SCAN single point with independent-particle optics (6 atoms, 192 k-points, 1 k-point for the optics, 19 empty bands): 7 s on 4 vCPUs (AMD EPYC).", "Together these used 5.8 vCPU-minutes."]}}